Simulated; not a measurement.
{"formula": "La2Ni2Zn3Al", "space_group": "Cm", "property": "surface energy and work function", "of": {"face": "(1 0 0)", "terminations": ["half a plane of La, with 2 Zn at 1.09 Å beneath it as cut", "half a plane of La, with La at 1.03 Å and ZnAl at 2.14 Å beneath it as cut"]}, "method": {"name": "r²SCAN on a slab", "program": "dft", "known_error": "In our r²SCAN tests, work functions were 0.2 eV too low on average and up to 0.7 (37 faces of 16 crystals), and five elements' mean surface energies within 21% of measurement; compounds' are untested."}, "notes": ["The slab has no spin, so any moment that Ni would take up at the face is left out.", "The surface stress is rough: in our test on one face of a metal, it went from 0.8 to 1.9 N/m with the mesh and the thickness.", "The cut leaves half of one plane on each side, and a face that ends in a whole plane can have very different values.", "The cut breaks 24.6 La–Zn (3.08 to 3.31 Å), 8.2 La–Ni (2.58 to 3.11 Å), 4.9 La–Al (3.11 to 3.33 Å) and 3.3 La–La (3.73 to 3.86 Å) bonds per nm², for the two new faces together.", "The slab's two sides differ, so its energy and stress are their means, and any pair of numbers is in the order of the terminations.", "The slab is bare and stoichiometric. A learned potential (PET-OMat) chose its cut and starting positions, from which r²SCAN relaxed it, with its middle held. A reconstruction may have been missed, and no other thickness was tried."], "structure": {"cell": {"a": 9.773, "b": 4.165, "c": 7.312, "beta": 90.02}, "sites": [["La", "2a", 0, 0, 0], ["La", "2a", 0.1052, 0, 0.4909], ["Ni", "2a", 0.2637, 0, 0.9838], ["Ni", "2a", 0.8349, 0, 0.4951], ["Zn", "2a", 0.3855, 0, 0.2965], ["Zn", "2a", 0.3905, 0, 0.6837], ["Zn", "2a", 0.7175, 0, 0.1863], ["Al", "2a", 0.7196, 0, 0.7985]], "relaxed_in": "r²SCAN", "starting_structure": "a calculated one from the Open Quantum Materials Database", "slab": {"atoms": 48, "thickness_A": 14.7, "surface_cell": {"a": 4.17, "b": 14.62, "gamma": 90.0}}}, "values": {"mean_surface_energy_J_per_m2": 1.14, "work_function_eV": [3.0, 2.47], "mean_tensile_surface_stress_averaged_over_directions_N_per_m": 1.3, "outer_atoms_move_out_from_slab_middle_A": [{"La": -0.09}, {"La": -0.14}]}, "ground_state": {"method": "r²SCAN", "program": "dft", "energy_above_hull_meV_per_atom": 17, "magnetic_order": "none"}, "notes_on_the_results": {"notes": ["Another cut of this face gives 1.1 J/m², as the mean of its two sides."]}, "run_times": {"this_property": ["The learned potential PET-OMat, first guess at the structure, which DFT may not use (8 atoms): 12 s on 4 vCPUs (AMD EPYC).", "The learned potential PET-OMat, screening and relaxations of candidate slabs, 3 runs (at most 112 atoms): from 27 s (1 face) to 2.8 min (13 faces) on 16 vCPUs, summing to 4.0 min.", "r²SCAN relaxation in a fixed cell, 6 runs (cell with vacuum): from 38 s (16 atoms, 81 k-points, 5 steps) to 3.1 min (32 atoms, 36 k-points, 6 steps) on 16 vCPUs (Intel Xeon), summing to 10 min.", "r²SCAN single point, 11 runs: from 39 s (16 atoms, 169 k-points, cell with vacuum) to 3.8 min (16 atoms, 728 k-points) on 16 vCPUs, summing to 19 min.", "Together these used 8.9 vCPU-hours.", "These runs were for 6 cuts of its faces together."]}}